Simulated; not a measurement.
{"formula": "CaMoO4", "space_group": "I4_1/a", "property": "point defect", "of": {"defect": "O vacancy"}, "method": {"name": "DD-RSH-CAM supercell at one k-point, with the atoms relaxed from where r²SCAN left them after a search in PBEsol, and corrected for its size, with r²SCAN's changes of energy in a larger supercell of 144 atoms", "program": "VASP 6.6.1, with our DFT code for the band gap and the permittivities, and pydefect 0.10.1 for the correction", "known_error": "Seven anion vacancies' levels were 0.2 eV from measured ones on average; those tests had no larger supercell and no relaxation in the hybrid."}, "notes": ["Charges from +2 to 0 were calculated, in a supercell of 60 atoms whose images lie 10.0 Å apart. There, at one mean-value k-point, away from Γ, VASP relaxed five defect structures with PBEsol, and then, with r²SCAN, the best at each charge that the defect held. A relaxation stops, often at its first step in the second functional, once it is predicted to gain under 4 meV more in the first or 8 meV in the second, and that gain is counted. One that runs out of steps may have up to 50 meV left. The size correction (after Kumagai and Oba) uses a static permittivity of 9.5 to 11.6 by axis.", "The remaining notes are on the crystal's structure and ground state.", "In a wide-gap oxide of Ti, V, Nb, Ta, Mo or W, the gap in r²SCAN is typically 0 to 15% below the measured edge of absorption, by our tests."], "caution": "Some of these results are doubtful; see the notes after them.", "structure": {"origin_choice": 2, "cell": {"a": 5.226, "c": 11.382}, "sites": [["Ca", "4a", 0, 0.25, 0.125], ["Mo", "4b", 0, 0.25, 0.625], ["O", "16f", 0.1505, 0.0075, 0.7098]], "relaxed_in": "r²SCAN", "starting_structure": "a measured one from the Crystallography Open Database"}, "values": {"host_band_gap_eV": 6.81, "stable_charges": [2, 1, 0], "further_charges_may_be_stable": true, "transition_levels": [{"charges": "+2/+1", "above_valence_band_eV": 3.29, "below_conduction_band_eV": 3.51}, {"charges": "+1/0", "above_valence_band_eV": 4.69, "below_conduction_band_eV": 2.12}], "capture_of_a_carrier": {"charge_before": 2, "captures": "electron", "zero_phonon_line_eV": 3.51, "relaxation_energy_eV": 1.46, "mean_phonon_energy_meV": 74, "huang_rhys_factor": 19.8, "classical_barrier_to_nonradiative_capture_eV": 0.73, "emission_peak_if_radiative_eV": 2.06, "emission_width_at_300_K_eV": 0.82}}, "ground_state": {"method": "r²SCAN", "program": "our DFT code", "energy_above_hull_meV_per_atom": 0, "magnetic_order": "none"}, "notes_on_the_results": {"notes": ["VASP then relaxed the perfect cell and three of the defect's structures in DD-RSH-CAM, on the same lattice. The perfect cell's atoms moved by up to 0.03 Å, which gained 0.96 eV, and the defect's structures were given the same moves beforehand. The valence-band top is the perfect cell's highest level, moved by r²SCAN's step from its k-point to the true top. The gap of 6.81 eV is DD-RSH-CAM's by our DFT code on r²SCAN's structure, plus the 0.38 eV by which relaxing widened it at the cell's k-point. DD-RSH-CAM's share of exact exchange falls from 100% at short range to 27% at long range, which is the inverse of the crystal's electronic permittivity, and is half way between at 0.3 Å. Where a band edge is made of d levels whose shell isn't full, DD-RSH-CAM's gap can be far too wide: by 1 to 3 eV in the monoxides from MnO to NiO (Liu et al., 2020, J. Phys.: Condens. Matter 32, 015502). In our tests it is 0.7 eV too wide in TiO₂, whose shell is empty, and in LiCoO₂, whose cobalt has no moment, it is 6.5 eV where HSE06 gives 4.2.", "With r²SCAN, VASP also relaxed the states that are stable or nearly so in a larger supercell, of 144 atoms whose images lie 12.5 Å apart, and corrected them likewise. That changed their energies by −0.06 eV at +2, −0.01 eV at +1 and +0.02 eV at 0. DD-RSH-CAM wasn't run in that cell, and its energies at those charges are given the same changes.", "As the Fermi level rises through the gap, the defect's charge goes from +2 to +1, then 0. (+2/+1) lies 3.29 eV above the valence-band top and 3.51 eV below the conduction-band bottom. (+1/0) lies 4.69 eV above the valence-band top and 2.12 eV below the conduction-band bottom. No negative state was found to be stable in the gap.", "Counting from the valence-band top, the study from r²SCAN's energies, in HSE06's gap of 4.9 eV, has (+2/+1) at 2.37 eV; (+1/0) at 3.68 eV. That puts (+2/+1) 2.51 eV and (+1/0) 1.20 eV below HSE06's conduction-band bottom.", "At a charge of +2, its nearest Mo (at first 1.75 Å away) moves about 0.15 Å outwards. At a charge of +1, with one unpaired electron and 83% of the atoms' spin on one Mo, its nearest Mo (at first 1.75 Å away) moves about 0.1 Å outwards. At a charge of 0, its nearest Mo (at first 1.75 Å away) moves about 0.1 Å outwards.", "The defect's own relaxation in DD-RSH-CAM gained 0.05 eV at +2, 0.02 eV at +1 and 0.05 eV at 0.", "At a charge of +2 the defect can capture an electron from the conduction-band bottom, which frees 3.51 eV. The atoms then move, by 4.3 amu^½ Å in mass-weighted distance, and give 1.46 eV to phonons, so the emission peaks at 2.06 eV. Of that relaxation, 0.36 eV is the correction for the cell's size, mostly for the ions' polarisation beyond it. The motion and its forces are only those within the cell. By the forces that set off that motion, the phonons' mean energy is 74 meV, and so the Huang–Rhys factor is 20. That makes the band 0.77 eV wide at half its height in the cold, and 0.82 eV at 300 K. The two states' parabolas cross 0.73 eV up, which is the classical barrier to capture without light. Any error in DD-RSH-CAM's gap passes into these energies. Stiff modes rule the phonons' mean energy, so the Huang–Rhys factor is a lower bound. This hybrid's light wasn't checked against measurement.", "No run was made at a negative charge, since the search stops where PBEsol shows no level of the defect's own for more electrons, so such a state isn't ruled out.", "The remaining notes are on the crystal's structure and ground state.", "Learned potentials relaxed some other structures of this formula and put them higher, and DFT didn't calculate them, so one may still be lower."]}, "run_times": {"this_property": ["Our DFT code, r²SCAN DFPT permittivity and Born charges with their ground state (12 atoms, 75 k-points, further k-points of its own for the field's response): 8 s on 16 vCPUs (AMD EPYC).", "Our DFT code, RPA@r²SCAN dielectric matrix at one q-point with its ground state (12 atoms, 9 k-points, 648 empty bands, 150 eV screening cutoff): 10 s on 16 vCPUs (AMD EPYC).", "Our DFT code, DD-RSH-CAM single point (12 atoms, 32 k-points): 19 s on 16 vCPUs (AMD EPYC).", "Our DFT code, DD-RSH-CAM's screened stand-in single point with band energies (12 atoms, 32 k-points, bands at 2 k-points): 29 s on 16 vCPUs (AMD EPYC).", "Our DFT code, r²SCAN single point (12 atoms, 75 k-points): 8 s on 4 vCPUs (AMD EPYC).", "Our DFT code, HSE06 single point with band energies (12 atoms, 32 k-points, bands at 2 k-points): 21 s on 16 vCPUs (AMD EPYC).", "Our DFT code, r²SCAN single point with band energies (12 atoms, 128 k-points, bands at 4 k-points): 6 s on 4 vCPUs (AMD EPYC).", "Our DFT code, r²SCAN DFPT Γ-point phonons, permittivity and Born charges with their ground state (12 atoms, 75 k-points, further k-points of its own for the field's response): 16 s on 16 vCPUs (AMD EPYC).", "pydefect, finite-size charge corrections, 12 runs: 2 to 3 s each on 4 vCPUs, summing to 28 s.", "Its runs, timed or not, include those on the perfect crystal, and the semilocal search for the defect's structures."]}}